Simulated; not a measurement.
{"formula": "Bi12GeO20", "space_group": "I23", "property": "doping limits", "method": {"name": "r²SCAN supercells of the charged native defects, at one k-point, corrected for their size, and set against HSE06's band edges", "program": "VASP 6.6.1, with our DFT code for the band edges and the permittivity, and pydefect 0.10.1 for the correction", "known_error": "Where two crystals' limits differed by 0.75 eV or more, the one with the lower value had reached the higher measured carrier density in 26 of 26 p-type pairs, mostly against three oxides, and 36 of 47 n-type ones, and in wide gaps the limits can be too hopeful by 0.7 eV or more."}, "notes": ["A limit is the Fermi level at which the first of these native defects costs nothing, and says nothing of whether a dopant dissolves or is shallow.", "The remaining notes are on the crystal's structure and ground state.", "With spin–orbit coupling a gap in r²SCAN is usually too narrow, so it needn't be nearer the real one than the gap without."], "caution": "The crystal's structure or ground state is in some doubt; see the notes after the results.", "values": {"host_band_gap_eV": 3.62, "p_type_limit_above_valence_band_eV": 1.21, "n_type_limit_below_conduction_band_eV": 0.66, "growth_for_these_limits": "the best for each doping"}, "structure": {"cell": {"a": 10.191}, "sites": [["Bi", "24f", 0.0165, 0.1762, 0.6813], ["Ge", "2a", 0, 0, 0], ["O", "8c", 0.1004, 0.1004, 0.1004], ["O", "8c", 0.3049, 0.3049, 0.3049], ["O", "24f", 0.0127, 0.3663, 0.2514]], "relaxed_in": "r²SCAN", "starting_structure": "a measured one from the Crystallography Open Database"}, "ground_state": {"method": "r²SCAN", "program": "our DFT code", "energy_above_hull_meV_per_atom": 0, "magnetic_order": "none"}, "notes_on_the_results": {"notes": ["The limits are from vacancies of Bi, Ge and O; the vacancy of a whole GeO₄ ion; interstitial Bi, Ge and O; the antisites O on Bi, O on Ge, Bi on O, Bi on Ge, Ge on O and Ge on Bi. Net charges are in brackets, with any spin. With its electrons paired, each is taken at its usual charges, or, if it has none, at growing charges of both signs, up to one that is too great for it, and beyond 4 only as far as its ions' full charges lead. Unpaired electrons are tried where one of those states has a level for them. A listed state needn't be the defect's stable one anywhere in the gap, and at a high charge may include carriers that the host traps beside it. No molecular ion was calculated as an interstitial. The supercell has 66 atoms, and its images lie 10.2 Å apart. There, at one mean-value k-point, away from Γ, VASP relaxed 128 defect structures with PBEsol, and then, with r²SCAN, each defect's best at each charge that it held. A relaxation stops, often at its first step in the second functional, once it is predicted to gain under 4 meV more in the first or 8 meV in the second, and that gain is counted. One that runs out of steps may have up to 50 meV left. The size correction (after Kumagai and Oba) uses a static permittivity of 37.", "Aligned by the mean electrostatic potential, HSE06's valence-band top lies 0.51 eV below r²SCAN's, and its conduction-band bottom 0.20 eV above r²SCAN's, whose gap is 2.91 eV with the supercell's settings. These values leave out spin–orbit coupling, which narrows the ground state's gap by 0.32 eV. The chemical potentials are bounded by the crystal's competing phases, calculated in our DFT code with r²SCAN at 0 K, and by O₂ at 1000 K and 1 bar, with free energies from CODATA and the NIST-JANAF tables. Any lower form of its own formula is ignored.", "p-type limit: 1.21 eV, counted from the valence-band top into the gap. With the Fermi level there, the GeO₄ vacancy (4+) costs nothing. This is in the growth that favours p-type doping most, with chemical potentials, counted from the elements at 0 K, of −1.62 eV for Bi, −3.59 eV for Ge and −1.10 eV for O, in equilibrium with O₂ gas at 1000 K and 1 bar and solid Bi₄Ge₃O₁₂ from the Materials Project.", "In that growth, with the Fermi level at the valence-band top, the formation energies, in the order in which the donors would pin it, are −4.85 eV for the GeO₄ vacancy (4+), −2.22 eV for the O vacancy (2+), −6.00 eV for Ge on O (6+), −3.68 eV for Bi on O (5+), −2.18 eV for the GeO₄ vacancy (3+, spin 1/2), −2.46 eV for interstitial Ge (4+), −1.63 eV for interstitial Bi (3+), −2.03 eV for Bi on O (4+, spin 1/2), −2.10 eV for Ge on O (5+, spin 1/2), −1.42 eV for Ge on O (4+), −0.73 eV for interstitial Ge (3+, spin 1/2), −0.63 eV for Bi on O (3+), −0.11 eV for Ge on Bi (+), 0.28 eV for interstitial Ge (2+), 0.96 eV for Ge on O (3+, spin 1/2), 0.50 eV for Bi on Ge (+), 1.18 eV for interstitial Bi (2+, spin 1/2), 3.24 eV for O on Ge (4+), 3.51 eV for O on Ge (3+, spin 1/2), 2.36 eV for Ge on O (2+), 2.60 eV for Bi on O (2+, spin 1/2), 4.73 eV for O on Ge (2+), 3.78 eV for interstitial Ge (+, spin 1/2), 4.62 eV for O on Bi (+), 4.87 eV for Bi on O (+) and 5.62 eV for O on Ge (+, spin 1/2). For a lower form of O on Ge (4+) there is only a rough estimate from PBEsol, by which it would pin the Fermi level later. Around the GeO₄ vacancy (4+), its 12 nearest Bi (at first 3.72 Å away) move about 0.1 Å outwards, counted from where the ion's middle was.", "n-type limit: 0.66 eV, counted from the conduction-band bottom into the gap. With the Fermi level there, the Ge vacancy (4−) costs nothing. This is in the growth that favours n-type doping most, with chemical potentials, counted from the elements at 0 K, of 0.00 eV for Bi, −1.43 eV for Ge and −2.18 eV for O, in equilibrium with elemental Bi and solid Bi₄Ge₃O₁₂ from the Materials Project.", "In that growth, with the Fermi level at the conduction-band bottom, the formation energies, in the order in which the acceptors would pin it, are −2.66 eV for the Ge vacancy (4−), −1.72 eV for the Bi vacancy (3−), −2.81 eV for O on Ge (6−), −0.85 eV for interstitial O (2−), −2.00 eV for O on Bi (5−), −0.55 eV for interstitial O (3−, spin 1/2), −0.17 eV for O on Bi (4−, spin 1/2), 0.33 eV for O on Ge (5−, spin 1/2), 0.44 eV for O on Ge (4−), 0.25 eV for Bi on Ge (−), 0.28 eV for Ge on Bi (−), 1.09 eV for O on Bi (3−), 3.02 eV for Ge on O (4−), 2.36 eV for O on Ge (3−, spin 1/2), 1.73 eV for the Bi vacancy (2−, spin 1/2), 3.48 eV for Bi on O (4−, spin 1/2), 3.00 eV for Ge on O (3−, spin 1/2), 3.36 eV for Bi on O (3−), 1.28 eV for interstitial O (−, spin 1/2), 2.99 eV for Ge on O (2−), 3.34 eV for O on Bi (2−, spin 1/2), 3.40 eV for Bi on O (2−, spin 1/2), 4.72 eV for O on Ge (2−), 3.41 eV for Bi on O (−), 4.55 eV for Ge on O (−, spin 1/2), 5.52 eV for O on Bi (−) and 6.46 eV for O on Ge (−, spin 1/2). Where a defect costs more at a greater charge, by these energies it never takes that charge with the Fermi level in the gap. Around the Ge vacancy (4−), its 4 nearest O (at first 1.77 Å away) move about 0.7 Å outwards.", "HSE06 often falls short in a gap this wide. DD-RSH-CAM, a hybrid whose exact exchange follows the crystal's screening in r²SCAN, puts the band edges 4.3 eV apart, by our DFT code and without spin–orbit coupling. In oxides that is often 0.5 eV or more too wide. With its edges in place of HSE06's, the same defects would give a p-type limit of 1.64 eV. In our tests on four oxides and nitrides, published n-type limits lay within about 0.2 eV of DD-RSH-CAM's, and three p-type ones between the two hybrids'.", "Interstitial Bi (5+), interstitial Bi (4+), O on Bi (3+) and O on Bi (2+) are left out, since each doesn't hold that charge here, and takes electrons from the valence band or from distant atoms. Whether a defect holds a charge was tested only in PBEsol or r²SCAN, so a state that is left out might be held with the Fermi level between r²SCAN's band edge and HSE06's. A hole or an electron in a wide orbital that is made of a band's own states is taken to move with that band's edge from r²SCAN to HSE06. The formation energies above include that change, which is 0.20 eV for interstitial Ge (+, spin 1/2), 0.20 eV for Bi on O (2+, spin 1/2), 0.51 eV for the Bi vacancy (2−, spin 1/2), 0.20 eV for interstitial O (3−, spin 1/2), 0.51 eV for O on Ge (5−, spin 1/2), 0.40 eV for Bi on O (3−), 0.20 eV for Bi on O (2−, spin 1/2), 0.40 eV for Bi on O (4−, spin 1/2), 0.40 eV for Ge on O (4−) and 0.20 eV for Ge on O (3−, spin 1/2).", "The remaining notes are on the crystal's structure and ground state.", "The ground state's band edges weren't searched for again with spin–orbit coupling, so its gap with that may be too wide.", "Without spin–orbit coupling, a wide gap in r²SCAN of an oxide of Bi is typically within about 10% of the measured edge of absorption."]}, "run_times": {"this_property": ["Our DFT code, r²SCAN single point (33 atoms, 5×5×5 k-mesh): 55 s on 4 vCPUs (Intel Xeon 6975P-C).", "Our DFT code, HSE06 single point with band energies (33 atoms, 3×3×3 k-mesh, bands at 2 k-points): 2.7 min on 16 vCPUs (Intel Xeon).", "Our DFT code, r²SCAN single point with band energies (33 atoms, 32 k-points, bands at 4 k-points): 27 s on 4 vCPUs (AMD EPYC).", "Our DFT code, r²SCAN DFPT Γ-point phonons, permittivity and Born charges with their ground state (33 atoms, 3×3×3 k-mesh, further k-points of its own for the field's response): 2.0 min on 16 vCPUs (AMD EPYC).", "pydefect, finite-size charge corrections, 182 runs: 2 to 5 s each on 4 vCPUs, summing to 7.4 min.", "Our DFT code, r²SCAN DFPT permittivity and Born charges with their ground state (33 atoms, 3×3×3 k-mesh, further k-points of its own for the field's response): 5 s on one H100 GPU.", "Our DFT code, RPA@r²SCAN dielectric matrix at one q-point with its ground state (33 atoms, 1 k-point, 2,208 empty bands, 100 eV screening cutoff): 74 s on 16 vCPUs (AMD EPYC).", "Our DFT code, DD-RSH-CAM single point (33 atoms, 3×3×3 k-mesh): 1.8 min on 16 vCPUs (AMD EPYC).", "Our DFT code, DD-RSH-CAM's screened stand-in single point with band energies (33 atoms, 3×3×3 k-mesh, bands at 2 k-points): 3.0 min on 16 vCPUs (AMD EPYC).", "Its runs, timed or not, include those on the perfect crystal, and any on an element, but not those behind its hull of competing phases."]}}